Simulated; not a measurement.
{"material": "amorphous SiO₂/largely crystalline HfO₂ with an oxide layer of 75% Nb and 25% Mg", "family": "dipole layers between amorphous silica and largely crystalline hafnia", "design": {"dopant": "Mg", "codopant": "Nb", "share": 75}, "added_cations_1e14_per_cm2": {"Mg": 1.81, "Nb": 5.44}, "method": "Learned potentials made this structure. NEP89 quenched the two films, and PET-MAD relaxed them, and then, with every mass set to 25 u, melted the middle of the stack at 5000 K, held it at 3200 K for 4.5 ps, cooled it to 1400 K in 9 ps and then to 100 K, and relaxed it. r²SCAN at 500 eV (PAW, Γ point, dipole correction) then relaxed it for up to 12 steps, towards 0.12 eV/Å. Atoms tagged 0 stayed where the potentials put them, and those tagged 2 moved as one body. The undoped stacks' and crystalline oxides' values were calculated beforehand in the DFT code, with the same PAW files. A threshold shift is the vacuum step of a blank, which is the same stack with a layer of HfO₂, less this stack's.", "check_against_measurements": "This method missed its check: for six elements, differences between mean shifts were 0.32 V off, where 0.25 was allowed and predicting no change gives 0.44. That supports a large change's direction, and not its size. The other quantities are unchecked. No measured shift was compared for Nb.", "limits": "There is no silicon channel, gate metal or fixed charge, and the layer was put at the interface by hand. The potentials have no explicit long-range electrostatics. PET-MAD's energies favour large dipoles more than r²SCAN's do, so it probably exaggerates differences between layers. The slab's free faces can set its gap. The melt's height is fixed by an assumed volume for each oxide, which the added thickness mostly repeats.", "note": "This is one small glass. Its step scatters from glass to glass by 0.6 to 1.2 V, depending on the layer, so only the mean of many is a prediction. A state's shares are as the DFT code divides it among the atoms, and another division would give other shares.", "zero_of_the_shifts": "The blank only adds HfO₂ to HfO₂, which should shift nothing, yet its vacuum step lies 0.26 ± 0.05 V from that of the stack with no layer, for an unknown cause. So the zero of these shifts is unsure by about that much, and those from the blank were mostly more negative than the measured ones. This layer's mean shift is negative from the blank and positive from the stack with no layer, so the calculation doesn't show which way it moves a threshold.", "threshold_shift_of_all_cells_V": {"mean": -0.23, "standard_error": 0.07, "cells": 128, "mean_from_the_stack_with_no_layer": 0.035}, "r2SCAN": {"vacuum_step_hafnia_less_silica_eV": -1.42, "slab_gap_eV": 3.569, "highest_filled_state_shares": {"O": 0.95, "Si": 0.0, "Hf": 0.03, "Nb": 0.01, "Mg": 0.0}, "lowest_empty_state_shares": {"O": 0.31, "Si": 0.0, "Hf": 0.06, "Nb": 0.63, "Mg": 0.0}, "threshold_shift_V": -0.434, "largest_force_left_eV_per_angstrom": 0.353, "dopants": {"Mg": {"effective_coordination_number": 4.48, "oxygen_bond_angstrom": 2.068, "share_of_its_oxygens_on_Si": 0.11, "share_of_its_oxygens_on_Hf": 0.67}, "Nb": {"effective_coordination_number": 4.46, "oxygen_bond_angstrom": 1.918, "share_of_its_oxygens_on_Si": 0.04, "share_of_its_oxygens_on_Hf": 0.68}}, "Si_O_Si_bridges": 47, "oxygens_on_one_Si": 2, "O_O_bonds": 0}, "structure_from_the_learned_potentials": {"cell_angstrom": [10.5, 10.5, 29.0], "elements": "O O O O O O O O O O Si O O Si O Si O Si Si Si O O Si O Si Si O O O O O O O O O Si Si Si Si O O O O Si Si Si Si O O O O O O Si O Si Si Si O Si Si O O O Si O O O O O O O Hf O O Hf O O O Hf Hf O Hf O Hf Hf Hf Hf O Hf O O Hf O O O Hf Hf Hf O O O O O O O O O O O O Hf Hf O Hf Hf O O O Hf O O Hf O O O O O Hf O O O O O O Hf O O Hf O O O O Hf O O O O O O O O O O O Nb O O Mg Nb O Nb O O Nb O Nb Mg Nb", "tags": "0000001010011001100101110011100000010111111100110101001010111010101111111112112222111122112121221122222111122212112212111111212121221221221122221111111111111111111111111", "positions_angstrom": [[5.554, 1.892, 5.998], [6.562, 4.452, 5.49], [10.26, 9.547, 7.435], [0.335, 1.472, 8.554], [4.855, 10.169, 7.362], [3.696, 0.195, 5.022], [7.972, 3.686, 9.334], [0.95, 10.071, 5.108], [1.168, 7.436, 14.453], [6.982, 8.707, 7.463], [5.445, 3.518, 6.292], [5.71, 5.99, 12.406], [4.69, 0.466, 11.217], [2.313, 3.588, 5.926], [0.058, 5.784, 7.701], [3.323, 7.823, 9.238], [6.486, 3.55, 11.532], [0.138, 5.9, 6.086], [1.889, 1.726, 8.158], [2.795, 5.563, 11.046], [4.656, 7.613, 8.267], [1.876, 7.382, 8.627], [1.044, 7.077, 12.916], [6.142, 5.502, 9.874], [2.177, 0.62, 5.482], [10.296, 10.442, 8.764], [7.857, 7.284, 11.57], [2.116, 0.292, 11.62], [8.8, 2.165, 11.334], [8.821, 9.131, 5.404], [3.919, 3.954, 5.834], [5.776, 3.847, 7.882], [0.394, 7.495, 5.736], [2.238, 0.575, 7.09], [6.264, 9.827, 5.222], [5.92, 9.9, 11.21], [7.304, 8.705, 5.85], [3.265, 0.315, 10.468], [0.756, 6.262, 9.079], [1.258, 8.371, 11.986], [8.874, 0.16, 9.541], [6.248, 5.047, 15.521], [3.33, 9.389, 9.656], [8.018, 3.499, 10.95], [7.601, 5.665, 5.932], [6.919, 4.729, 8.686], [8.718, 0.567, 11.116], [5.69, 8.639, 12.199], [7.612, 5.646, 7.554], [3.55, 6.908, 10.542], [9.173, 5.46, 5.485], [9.944, 10.397, 11.972], [2.057, 3.175, 7.473], [10.387, 9.056, 5.892], [0.7, 9.633, 9.814], [5.102, 0.3, 5.878], [6.582, 7.344, 12.61], [5.566, 8.991, 8.228], [1.638, 5.176, 9.95], [0.849, 9.808, 11.419], [5.551, 4.861, 11.269], [7.103, 7.134, 5.395], [0.794, 5.259, 15.829], [1.957, 2.213, 5.059], [9.164, 6.343, 11.416], [1.336, 4.87, 5.576], [6.059, 9.398, 9.692], [10.243, 9.208, 18.385], [8.814, 4.779, 11.502], [10.032, 6.715, 10.078], [2.891, 1.507, 9.424], [7.29, 0.102, 11.676], [4.952, 2.9, 18.635], [6.65, 1.496, 18.364], [8.42, 6.918, 20.223], [1.412, 7.175, 22.446], [3.14, 1.679, 15.148], [8.448, 4.413, 20.151], [8.412, 5.809, 23.922], [10.162, 4.51, 23.551], [4.914, 1.926, 22.449], [4.914, 5.806, 23.918], [10.141, 5.496, 19.842], [8.443, 1.609, 20.313], [1.427, 2.92, 18.695], [8.412, 8.125, 18.51], [6.66, 9.758, 23.548], [6.665, 4.513, 23.549], [1.437, 4.444, 20.034], [6.628, 0.153, 19.886], [6.661, 8.286, 22.156], [1.344, 1.628, 20.311], [1.411, 1.924, 22.45], [1.342, 6.947, 20.246], [1.411, 8.615, 23.971], [8.41, 0.557, 23.926], [10.332, 7.012, 16.008], [10.163, 0.163, 19.885], [10.16, 9.76, 23.549], [3.163, 3.035, 22.165], [10.162, 3.036, 22.163], [8.409, 8.615, 23.968], [4.916, 3.366, 23.975], [10.025, 6.57, 12.761], [3.118, 1.666, 18.389], [5.001, 6.843, 20.337], [4.98, 7.447, 16.245], [4.909, 0.556, 23.921], [10.162, 8.286, 22.159], [3.162, 8.287, 22.159], [10.1, 4.059, 18.234], [8.412, 7.174, 22.444], [3.261, 5.608, 19.843], [7.024, 7.42, 14.153], [4.911, 7.174, 22.444], [3.163, 4.51, 23.551], [1.479, 9.586, 20.103], [1.413, 5.805, 23.919], [2.095, 5.918, 12.463], [6.618, 5.576, 19.833], [0.979, 0.058, 16.076], [2.866, 9.534, 18.03], [4.817, 8.502, 17.989], [8.798, 5.449, 15.859], [8.413, 3.367, 23.976], [8.395, 9.605, 20.043], [10.159, 5.757, 21.964], [4.885, 2.933, 16.619], [8.412, 1.923, 22.451], [4.915, 1.608, 20.314], [1.412, 3.364, 23.978], [3.155, 0.508, 21.964], [4.841, 4.364, 20.061], [3.162, 5.759, 21.965], [10.158, 0.508, 21.966], [3.161, 0.277, 19.84], [4.912, 8.614, 23.972], [6.659, 0.508, 21.965], [8.31, 2.915, 18.745], [3.254, 7.13, 18.537], [1.409, 0.555, 23.923], [6.664, 5.758, 21.961], [6.665, 3.037, 22.162], [3.161, 9.761, 23.549], [6.755, 6.764, 18.123], [8.596, 2.673, 16.768], [8.456, 0.134, 15.925], [3.348, 5.027, 15.226], [6.667, 4.041, 18.448], [3.138, 4.172, 18.117], [6.768, 9.353, 18.15], [8.545, 7.879, 16.461], [3.971, 4.456, 11.185], [4.815, 10.237, 16.747], [3.173, 9.178, 14.842], [9.933, 1.106, 16.196], [4.842, 9.607, 19.817], [10.074, 2.49, 14.839], [3.024, 7.122, 15.418], [2.995, 10.497, 15.985], [10.194, 1.413, 18.261], [6.755, 6.616, 15.915], [10.212, 6.746, 18.214], [1.302, 2.908, 16.661], [3.203, 3.477, 16.085], [1.546, 7.748, 16.805], [1.427, 8.146, 18.656], [6.678, 0.329, 16.727], [9.96, 3.984, 16.059]]}, "structure_after_r2SCAN": {"cell_angstrom": [10.5, 10.5, 29.0], "elements": "O O O O O O O O O O Si O O Si O Si O Si Si Si O O Si O Si Si O O O O O O O O O Si Si Si Si O O O O Si Si Si Si O O O O O O Si O Si Si Si O Si Si O O O Si O O O O O O O Hf O O Hf O O O Hf Hf O Hf O Hf Hf Hf Hf O Hf O O Hf O O O Hf Hf Hf O O O O O O O O O O O O Hf Hf O Hf Hf O O O Hf O O Hf O O O O O Hf O O O O O O Hf O O Hf O O O O Hf O O O O O O O O O O O Nb O O Mg Nb O Nb O O Nb O Nb Mg Nb", "tags": "0000001010011001100101110011100000010111111100110101001010111010101111111112112222111122112121221122222111122212112212111111212121221221221122221111111111111111111111111", "positions_angstrom": [[5.554, 1.892, 5.998], [6.562, 4.452, 5.49], [10.26, 9.547, 7.435], [0.335, 1.472, 8.554], [4.855, 10.169, 7.362], [3.696, 0.195, 5.022], [7.994, 3.722, 9.356], [0.95, 10.071, 5.108], [1.47, 7.297, 14.524], [6.982, 8.707, 7.463], [5.445, 3.518, 6.292], [5.777, 6.018, 12.438], [4.689, 0.46, 11.22], [2.313, 3.588, 5.926], [0.058, 5.784, 7.701], [3.327, 7.833, 9.231], [6.572, 3.608, 11.58], [0.138, 5.9, 6.086], [1.889, 1.726, 8.158], [2.841, 5.549, 11.008], [4.656, 7.613, 8.267], [1.89, 7.385, 8.61], [1.178, 7.089, 12.964], [6.162, 5.517, 9.879], [2.177, 0.62, 5.482], [10.296, 10.442, 8.764], [7.942, 7.285, 11.606], [2.096, 0.35, 11.584], [8.851, 2.182, 11.33], [8.821, 9.131, 5.404], [3.919, 3.954, 5.834], [5.776, 3.847, 7.882], [0.394, 7.495, 5.736], [2.238, 0.575, 7.09], [6.264, 9.827, 5.222], [5.934, 9.912, 11.205], [7.304, 8.705, 5.85], [3.268, 0.328, 10.458], [0.791, 6.251, 9.067], [1.358, 8.452, 12.116], [8.874, 0.173, 9.537], [6.972, 5.228, 15.942], [3.32, 9.395, 9.66], [8.093, 3.543, 10.972], [7.601, 5.665, 5.932], [6.919, 4.729, 8.686], [8.733, 0.586, 11.11], [5.754, 8.649, 12.201], [7.612, 5.646, 7.554], [3.567, 6.916, 10.53], [9.173, 5.46, 5.485], [9.939, 10.383, 11.971], [2.057, 3.175, 7.473], [10.387, 9.056, 5.892], [0.682, 9.612, 9.83], [5.102, 0.3, 5.878], [6.661, 7.37, 12.624], [5.566, 8.991, 8.228], [1.701, 5.154, 9.899], [0.862, 9.817, 11.433], [5.609, 4.892, 11.293], [7.103, 7.134, 5.395], [1.321, 5.386, 16.547], [1.957, 2.213, 5.059], [9.27, 6.367, 11.462], [1.336, 4.87, 5.576], [6.064, 9.4, 9.691], [10.63, 9.361, 18.541], [8.932, 4.796, 11.533], [10.113, 6.722, 10.105], [2.914, 1.515, 9.404], [7.29, 0.152, 11.657], [5.401, 3.052, 18.814], [7.11, 1.666, 18.513], [8.825, 7.054, 20.394], [1.844, 7.302, 22.624], [3.624, 1.712, 15.362], [8.867, 4.557, 20.343], [8.844, 5.936, 24.1], [10.594, 4.637, 23.728], [5.346, 2.053, 22.627], [5.346, 5.934, 24.096], [10.588, 5.619, 20.024], [8.872, 1.751, 20.477], [1.866, 3.062, 18.876], [8.828, 8.261, 18.728], [7.092, 9.886, 23.726], [7.097, 4.64, 23.727], [1.895, 4.574, 20.239], [7.079, 0.318, 20.048], [7.093, 8.413, 22.334], [1.785, 1.759, 20.48], [1.843, 2.051, 22.628], [1.76, 7.087, 20.418], [1.843, 8.742, 24.149], [8.842, 0.684, 24.103], [10.79, 7.024, 16.193], [10.586, 0.293, 20.059], [10.592, 9.888, 23.727], [3.595, 3.163, 22.342], [10.594, 3.163, 22.34], [8.841, 8.743, 24.146], [5.348, 3.493, 24.153], [10.14, 6.664, 12.784], [3.58, 1.793, 18.565], [5.396, 6.998, 20.518], [5.264, 7.502, 16.455], [5.341, 0.684, 24.099], [10.594, 8.413, 22.337], [3.594, 8.414, 22.337], [10.557, 4.171, 18.499], [8.844, 7.301, 22.621], [3.67, 5.729, 20.024], [7.096, 7.486, 14.177], [5.343, 7.302, 22.622], [3.595, 4.637, 23.729], [1.898, 9.712, 20.25], [1.845, 5.932, 24.097], [2.137, 5.901, 12.419], [7.029, 5.727, 20.016], [1.44, 0.126, 16.273], [3.298, 9.657, 18.218], [5.291, 8.555, 18.243], [9.631, 5.455, 15.366], [8.845, 3.494, 24.153], [8.823, 9.73, 20.256], [10.591, 5.884, 22.141], [5.361, 3.063, 16.789], [8.844, 2.051, 22.628], [5.375, 1.751, 20.483], [1.844, 3.491, 24.156], [3.587, 0.635, 22.142], [5.273, 4.511, 20.246], [3.594, 5.886, 22.142], [10.59, 0.635, 22.143], [3.594, 0.406, 20.004], [5.344, 8.742, 24.15], [7.091, 0.636, 22.142], [8.762, 3.085, 18.915], [3.633, 7.244, 18.714], [1.841, 0.683, 24.101], [7.096, 5.885, 22.139], [7.097, 3.164, 22.339], [3.593, 9.889, 23.727], [7.019, 7.027, 18.376], [9.138, 2.907, 16.901], [8.924, 0.255, 16.18], [3.742, 5.041, 15.329], [7.111, 4.214, 18.63], [3.587, 4.276, 18.293], [7.243, 9.533, 18.324], [8.861, 7.73, 16.635], [4.037, 4.468, 11.195], [5.278, 10.245, 16.9], [3.565, 9.21, 14.982], [10.441, 1.197, 16.402], [5.288, 9.758, 19.98], [10.643, 2.499, 14.978], [3.384, 7.163, 15.566], [3.46, 10.51, 16.157], [10.625, 1.546, 18.446], [7.075, 6.905, 16.03], [10.617, 6.921, 18.428], [1.759, 2.932, 16.828], [3.656, 3.522, 16.259], [1.953, 7.958, 16.917], [1.845, 8.285, 18.802], [7.096, 0.484, 16.893], [10.515, 4.05, 16.138]]}, "run_times": ["melt and quench of 2 cells with the learned potential PET-MAD, 64 runs (169 atoms): 3,470 to 7,090 s each on 4 vCPUs (AMD EPYC, Intel Xeon).", "r²SCAN relaxation, 128 runs (169 atoms): 114 to 1,054 s each on 16 vCPUs (AMD EPYC, Intel Xeon).", "HSE06 single point, 4 runs (169 atoms): 475 to 845 s each on 16 vCPUs (AMD EPYC, Intel Xeon)."]}